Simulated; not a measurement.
{"formula": "CoAl4B2O10", "space_group": "P2_1/c", "property": "surface energy and band edges", "of": {"face": "(0 0 1)", "termination": "O, with O at 0.52 Å and Al at 0.67 Å beneath it as cut"}, "method": {"name": "r²SCAN+U (U = 2.3 eV on Co) on a slab, with HSE06 for the band edges that are marked so", "program": "dft", "known_error": "Magnets with a gap are untested, and on ten faces of other crystals ionisation energies were on average 0.8 eV too low in r²SCAN and 0.4 eV off in HSE06, and up to 1.7 and 1.1 too low. No slab in those tests had a U."}, "notes": ["The slab was started in the crystal's magnetic order, and no other was tried at the face.", "The band edges are the crystal's own, and leave out the face's states in the gap.", "The moments are sizes, for each element's outermost atoms, however deep those lie. Each is within a sphere whose radius is about 0.4 of its atom's shortest bond, so a change in that bond at the face changes the value by that alone.", "The cut parts a slightly buckled plane of atoms, and a face that ends in the whole plane can have very different values.", "The cut breaks 19.1 Al–O (1.93 to 2.04 Å) and 6.4 B–O (1.53 Å) bonds per nm², for the two new faces together.", "The slab is bare and stoichiometric. A learned potential (PET-OMat) chose its cut and starting positions, from which r²SCAN+U relaxed it, with its middle held. A reconstruction may have been missed.", "The remaining notes are on the crystal's structure and ground state.", "The measured crystal that matches it was made under high pressure, and may be only metastable at normal pressure.", "In our tests on oxides, the gap in r²SCAN with a U missed measured ones by 0.5 eV on average, and was about as often too wide as too narrow.", "r²SCAN+U can choose the wrong magnetic order, or give one to a crystal that really has none."], "caution": "Some of these results are doubtful; see the notes after them.", "values": {"surface_energy_J_per_m2": 1.38, "ionisation_energy_eV": 7.72, "electron_affinity_eV": 4.2, "ionisation_energy_hse06_eV": 8.48, "electron_affinity_hse06_eV": 3.65, "gap_at_face_eV": 3.4, "empty_surface_states_below_conduction_bottom_eV": 0.12, "tensile_surface_stress_averaged_over_directions_N_per_m": -0.6, "outer_atoms_move_out_from_slab_middle_A": {"O": 0.04}, "moment_within_spheres_of_topmost_atoms_μB": {"Co": 2.56}, "their_moment_within_spheres_in_the_crystal_μB": {"Co": 2.56}}, "structure": {"cell": {"a": 7.196, "b": 4.361, "c": 9.524, "beta": 108.32}, "sites": [["Co", "2a", 0, 0, 0], ["Al", "4e", 0.2036, 0.0206, 0.3319], ["Al", "4e", 0.425, 0.0048, 0.1087], ["B", "4e", 0.2093, 0.5706, 0.1492], ["O", "4e", 0.0412, 0.7078, 0.1852], ["O", "4e", 0.2127, 0.6985, 0.0046], ["O", "4e", 0.2192, 0.241, 0.156], ["O", "4e", 0.3799, 0.7424, 0.2575], ["O", "4e", 0.3869, 0.215, 0.9386]], "relaxed_in": "r²SCAN+U (U = 2.3 eV on Co)", "starting_structure": "a measured one from the Crystallography Open Database", "slab": {"atoms": 102, "thickness_A": 27.1, "surface_cell": {"a": 4.36, "b": 7.2, "gamma": 90.0}}}, "ground_state": {"method": "r²SCAN+U", "program": "dft", "energy_above_hull_meV_per_atom": 14, "magnetic_order": "ferromagnetic", "kind_of_order_is_decided_in_this_method": false}, "notes_on_the_results": {"notes": ["In HSE06 the crystal and the slab may have their open shells in different states, so its band edges are less sure.", "In the slab's middle, the orbitals that have a U started from the crystal's own filling. Near its faces they went on from a thinner slab's, which had started from that too. The free atoms were slightly shaken. Some or all of the outer Co ions ended in another filling than the crystal's. The outer ions' other fillings weren't searched, and one may lie lower.", "The remaining notes are on the crystal's structure and ground state.", "The magnetic order is undecided, since the lowest states are too close to rank with confidence.", "The gap depends on the order: in r²SCAN+U and on the same k-points, another state, with opposed spins and no net moment, has a gap that is 0.09 eV wider."]}, "run_times": {"this_property": ["The learned potential PET-OMat, first guess at the structure, which DFT may not use (34 atoms): 12 s on 4 vCPUs (Intel Xeon).", "The learned potential PET-OMat, screening and relaxations of candidate slabs, 4 runs: from 91 s (at most 96 atoms, 1 face) to 22 min (at most 200 atoms, 11 faces) on 16 vCPUs (AMD EPYC), summing to 29 min.", "r²SCAN+U relaxation in a fixed cell, 8 runs (spin-polarised): from 61 s (34 atoms, 45 k-points, 5 steps) to 3.9 min (68 atoms, 8 k-points, cell with vacuum, 9 steps) on 16 vCPUs (AMD EPYC), summing to 16 min.", "r²SCAN+U single point, 13 runs (spin-polarised): from 10 s (34 atoms, 45 k-points) to 12 min (102 atoms, 78 k-points, cell with vacuum) on 16 vCPUs (AMD EPYC), summing to 25 min.", "r²SCAN+U single point with band energies, 3 runs (spin-polarised): from 13 s (34 atoms, 45 k-points, bands at 1 k-point) to 4.3 min (102 atoms, 15 k-points, bands at 35 k-points, cell with vacuum) on 16 vCPUs (AMD EPYC), summing to 8.0 min.", "r²SCAN+U single point with band energies (34 atoms, 18 k-points, bands at 1 k-point, spin-polarised): 16 s on 4 vCPUs (AMD EPYC).", "HSE06 single point with band energies (34 atoms, 18 k-points, bands at 4 k-points, spin-polarised): 52 s on 16 vCPUs (AMD EPYC).", "HSE06 single point, 2 runs (68 atoms, 6 k-points, spin-polarised, cell with vacuum): 57 to 90 min each on 16 vCPUs (AMD EPYC).", "Together these used 60 vCPU-hours.", "These runs were for 4 cuts of its faces together."]}}